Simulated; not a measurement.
{"formula": "Sr2GaGeN", "space_group": "P2_1/m", "property": "point defect", "of": {"defect": "O on N's site"}, "method": {"name": "HSE06 supercell at one k-point, with the atoms held where r²SCAN left them after a search in PBEsol, and corrected for its size", "program": "VASP 6.6.1, with our DFT code for the band gap and the permittivities, and pydefect 0.10.1 for the correction", "known_error": "Twenty donors' levels were 0.13 eV from measured ones on average, but the eight deeper than 0.1 eV were 0.3 off and the worst 1.2."}, "notes": ["Charges from +1 to −1 were calculated, in a supercell of 50 atoms whose images lie 10.1 Å apart. There, at one mean-value k-point, away from Γ, VASP relaxed nine defect structures with PBEsol, and then, with r²SCAN, the best at each charge that the defect held. A relaxation stops, often at its first step in the second functional, once it is predicted to gain under 4 meV more in the first or 8 meV in the second, and that gain is counted. One that runs out of steps may have up to 50 meV left. The size correction (after Kumagai and Oba) uses a static permittivity of 15 to 29 by axis.", "Only the nearest neighbours are listed, so longer bonds may be left out.", "A shallow level's depth isn't the hybrid's own, since the model takes its mass and permittivity from the study in r²SCAN."], "caution": "Some of these results are doubtful; see the notes after them.", "values": {"host_band_gap_eV": 0.5, "stable_charges": [1, 0], "transition_levels": [{"charges": "+1/0", "above_valence_band_eV": 0.47, "below_conduction_band_eV": 0.02, "kind": "shallow donor"}]}, "structure": {"cell": {"a": 6.915, "b": 4.065, "c": 8.772, "beta": 108.63}, "sites": [["Sr", "2e", 0.1871, 0.25, 0.3776], ["Sr", "2e", 0.2016, 0.25, 0.9661], ["Ga", "2e", 0.5351, 0.25, 0.7533], ["Ge", "2e", 0.6747, 0.25, 0.2987], ["N", "2e", 0.8224, 0.25, 0.8293]], "relaxed_in": "r²SCAN", "starting_structure": "a calculated one from the Materials Project"}, "ground_state": {"method": "r²SCAN", "program": "our DFT code", "energy_above_hull_meV_per_atom": 0, "magnetic_order": "none"}, "notes_on_the_results": {"notes": ["VASP then ran HSE06 on two of the defect's structures and on the perfect cell, with the atoms held. Those are the states that were stable in r²SCAN or might become so, and the hybrid hasn't tested any other charge. The valence-band top is the perfect cell's highest level, moved by r²SCAN's step from its k-point to the true top, and the gap of 0.5 eV is HSE06's by our DFT code.", "As the Fermi level rises through the gap, the defect's charge goes from +1 to 0. (+1/0) is shallow: no deeper state of its electron was found, and a hydrogen-like model with a calculated band mass of 0.74 free-electron masses binds it by roughly 0.024 eV. No negative state was found to be stable in the gap.", "Counting from the valence-band top, the study from r²SCAN's energies, in the same gap, has (+1/0) shallow, about 0.024 eV from the conduction-band bottom by a hydrogen-like model.", "At a charge of +1, it has 1 Ga at 1.93 Å and 5 Sr at 2.53 to 2.82 Å, where N had 1 Ga at 1.88 Å and 5 Sr at 2.51 to 2.75 Å.", "In HSE06 some of the charge is in a band at a charge of 0, so that state is left out.", "At a charge of −1 the extra electrons spread widely from each of the search's usual starting structures that settled in PBEsol, whose conduction band lies too low. So three distorted starting structures were relaxed again at a k-point where that band lies 0.33 eV higher. None gave a settled structure with those electrons localised in the gap. A DX centre isn't ruled out.", "These further numbers aren't settled. A state at a charge of 0 isn't counted, since some of the charge is in a band. If it is counted, then by HSE06's own states, at +1 and 0, (+1/0) lies 0.02 eV inside the conduction band. The energy of so spread an electron depends on the cell. At its one k-point, the perfect crystal's lowest empty level lies 0.26 eV above the conduction-band bottom, and the electron gains up to 0.11 eV by exchange with itself.", "The remaining notes are on the crystal's structure and ground state.", "In r²SCAN, a gap as narrow as this crystal's is often half the real one, or less."]}, "run_times": {"this_property": ["Our DFT code, r²SCAN single point (10 atoms, 36 k-points): 8 s on 4 vCPUs (AMD EPYC).", "Our DFT code, HSE06 single point with band energies (10 atoms, 72 k-points, bands at 3 k-points): 1.8 min on 16 vCPUs (AMD EPYC).", "Our DFT code, r²SCAN single point with band energies (10 atoms, 96 k-points, bands at 4 k-points): 13 s on 4 vCPUs (AMD EPYC).", "Our DFT code, r²SCAN DFPT Γ-point phonons, permittivity and Born charges with their ground state (10 atoms, 96 k-points, 672-point k-mesh for the density and further k-points of its own for the field's response): 3.1 min on 16 vCPUs (AMD EPYC).", "pydefect, finite-size charge corrections, 9 runs: 2 to 3 s each on 4 vCPUs, summing to 20 s.", "Its runs, timed or not, include those on the perfect crystal, and the semilocal search for the defect's structures."]}}